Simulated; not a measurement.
{"formula": "CaScGe", "space_group": "P4/nmm", "property": "optical response and colour of a metal", "method": {"name": "r²SCAN", "program": "dft", "known_error": "In our tests on 21 metals, its reflectance near 633 nm missed the measured one by 4 percentage points in the median, but by 19 to 28 in copper, TiN and AuAl₂, and in an earlier test by 38 in VN."}, "notes": ["The spectrum is that of independent particles, without local fields or spin–orbit coupling. The free electrons' damping isn't calculated, but taken as 0.1 eV. The transitions between bands are smeared by 0.1 eV, and their lifetimes, which would smooth peaks and dips, are left out.", "A reflectance is a flat surface's at normal incidence, and the colour is that of its mirror reflection in daylight. They and ε are means over polarisations. The film is free-standing and has that mean ε, and the sunlight is AM1.5G. The sphere is far smaller than the wavelength, and a value for a range is a mean over photon energy.", "These are the figures of the magnetic order that is given, and can change much with that order. The plasma energy and colour can be far off if the moments are false.", "The remaining notes are on the crystal's structure and ground state.", "r²SCAN can give a metal moments that are too large, or that the real one lacks, and can choose the wrong order."], "caution": "Some of these results are doubtful; see the notes after them.", "structure": {"origin_choice": 2, "cell": {"a": 4.432, "c": 7.6}, "sites": [["Ca", "2c", 0.25, 0.25, 0.3557], ["Sc", "2a", 0.75, 0.25, 0], ["Ge", "2c", 0.25, 0.25, 0.766]], "relaxed_in": "r²SCAN", "starting_structure": "a calculated one from the Alexandria database"}, "values": {"unscreened_plasma_energy_of_free_electrons_eV": null, "polarisation_of_plasmon_and_onset": "none, as they are those of the mean ε", "lowest_plasmon_eV": null, "interband_onset_eV": null, "reflectance_percent": {"450 nm": 44, "550 nm": 42, "633 nm": 47, "650 nm": 46}, "permittivity_at_633_nm": {"ε1": 12, "ε2": 18}, "interband_ε2": {"0.5 eV": 8.1, "0.75 eV": 7.3, "1 eV": 9.0, "1.25 eV": 7.1, "1.5 eV": 7.2, "2 eV": 18, "3 eV": 12, "5 eV": 6.3}, "colour_CIELAB": {"L*": 72, "a*": 4, "b*": 0, "C*": 4}, "sunlight_absorbed_by_an_opaque_piece_percent": 59, "daylight_through_a_10_nm_film_percent": 29, "width_of_hyperbolic_range_eV": 0.0, "absorption_of_a_small_sphere_in_water_um2_per_um3": {"400 to 700 nm": 13, "700 to 1350 nm": 3.2}, "mean_interband_ε2_from_800_to_2500_nm": 7.8}, "ground_state": {"method": "r²SCAN", "program": "dft", "energy_above_hull_meV_per_atom": 38, "magnetic_order": "ferromagnetic"}, "notes_on_the_results": {"notes": ["In this method it is a semimetal, whose few free carriers depend on how the Fermi level is smeared. Their plasma energy comes out about 1.1 eV (1.2 across c and 0.8 along c), which is too rough to count as a value, and the plasmon gets none either.", "Up to 8 eV, the mean ε₂ of the transitions between bands has local peaks of 9.9 at 1.1 eV, 18 at 2.0 eV and 7.3 at 5.9 eV. It is already over 1 at 0.3 eV, the lowest energy that is looked at, so no onset is given.", "At 633 nm, depending on the polarisation, it reflects 45% across c and 50% along c, a contrast of 5 points.", "The absorption of a small sphere of it in water has no strong, clear peak between 0.5 and 5 eV, but rises to 69 μm² per μm³ by 5 eV. The sphere's plasmon needs ε₁ near −3.5 and a small ε₂.", "From 4.23 eV to 5.81 eV, ε₁ is negative for one polarisation and positive for another, and that is the widest of several such stretches. But to count as hyperbolic it has to be larger in size than ε₂ in both, and no such range is 0.05 eV wide. Within that stretch it comes nearest at 5.13 eV, where ε is −0.68 + 6.0i across c and 0.63 + 5.6i along c."]}, "run_times": {"this_property": ["r²SCAN single point with independent-particle optics (6 atoms, 576 k-points, 100 bands, k·p interpolation between the k-points, spin-polarised): 2.3 min on 4 vCPUs (AMD EPYC)."]}}